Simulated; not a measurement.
{"film": "amorphous InGaZnO₄", "defect": "one added H", "method": "Plane-wave PAW DFT in VASP 6.6.1, with the potentials In_d, Ga_d_GW, Zn, O and H, at 450 eV, in a periodic amorphous cell of about 72 metal atoms, made self-consistent at the one k-point (¼, ¼, ¼). Each run begins with a rough one in PBEsol, which in a charged cell gives a BRMIX warning, as it starts from neutral atoms. Every run is a single point at a structure that r²SCAN relaxed in our DFT code, in a cell that a learned potential had quenched. A defect's structure is a minimum from a search about one site. It needn't be the lowest there, nor its charge the stable one. The cell has one defect for about 100 O, and a uniform background cancels any charge. Its O are matched to the perfect film's by the least movement, which also names any vacant site, and a distance from the defect is from the nearest of that site and its H. r²SCAN and LAK are meta-GGAs, and HSE06 is a screened hybrid. A shift is a core electron's binding energy, as XPS sees it, less its element's mean in the perfect cell. An initial-state shift has no hole, and is that of the depth of r²SCAN's 1s level, for the metals too. A shift with the hole comes from the cost in total energy of taking an electron from one atom's O 1s, In 3d, Ga 2p or Zn 2p shell and out of the cell, while the valence electrons relax, without spin, and the atoms and the other core electrons are held. That cost less the 1s level's depth is set against its mean over eight O, or two atoms of that metal, drawn at random from the perfect cell, and the difference is added to the initial-state shift. A defect's cell is aligned with the perfect one on the levels of the half of the atoms that lie furthest from the defect. The atoms described are any hydroxyl's O, the nearest metal to any H on metal and, where electrons are trapped, the nearby metal or pair of metals whose spheres gain most s electrons in r²SCAN. Beside an H, those must also match the metals that hold the electrons in our DFT code. If that leaves no O or no metal, the most changed one is added, which is that within 4 Å whose 1s level the defect moves most, up or down. In, Ga and Zn count as bonded to O within 2.65, 2.35 and 2.5 Å, and to H within 2.45, 2.2 and 2.25, and H to O within 1.3.", "film's_making": "The film is modelled by 8 cubic, periodic and stoichiometric cells of 168 atoms, with no surface and no hydrogen of their own. A learned potential cooled each from a melt, at 10 K/ps from 1,900 to 700 K, at no pressure. r²SCAN relaxed the cells to zero pressure, though a cube keeps a shear stress of about 1 GPa, and aged them: it put a vacancy (neutral, and +2) or a proton at each O, or a hydride beside each metal atom, relaxed, undid that and relaxed again, and kept any form that was over 0.04 eV lower with no O–O or metal–metal bond. A wider search can still find lower ones. A sputtered or ALD film isn't made so, and its structure may differ.", "known_errors": "An initial-state shift can have the wrong sign beside a defect: in our first 450 or so defects, r²SCAN's hole added 0.4 to 1.0 eV at a hydroxyl, and took 0.3 to 1.0 eV from a metal with trapped electrons, 0.2 ± 0.1 from a hydride's metal and 0.1 ± 0.2 from an O beside a vacancy. Beside a charged defect that was alone, with no free carriers, the shifts would be roughly 0.2 eV higher for each positive charge and lower for each negative one, which can be 100% of them, and that isn't added. The few drawn atoms leave the zero of the shifts with a hole unsure by about 0.04 eV, or 8% of a shift of 0.5 eV. In five defects' cells, a cutoff of 600 eV or four k-points moved r²SCAN's shifts by at most 0.01 eV, or 2% of their mean size. Between gases, such shifts were within about 5% of those of PySCF with all electrons, though each metal had only two or three gases. No larger cell was tried, and no second code has repeated a film.", "lab_check": "Against hydroxyls' measured O 1s shifts in eight crystalline hydroxides and oxyhydroxides, r²SCAN's were 14% (0.16 eV) off on average, mostly too small, which passes our bar of 25%. LAK's and HSE06's were 12% off. In amorphous InGaZnO₄, ZnGa₂O₄ and ZnAl₂O₄, seven separations of O 1s from a metal's line, less the same in that metal's own oxide, were 92% (0.23 eV) off in r²SCAN, which misses that bar, though the sources themselves scatter by 0.1 to 0.3 eV. The shifts of metal–metal bonds in GaSe and InSe had the right sign and were 33% too small, but are too few for a test. No shift at a vacancy or a hydride was checked.", "series": "XPS shifts: added H atoms in amorphous InGaZnO₄", "cell": {"name": "cell 1, site 119", "atoms_with_no_defect": "In24 Ga24 Zn24 O96", "side_Å": 12.93, "film's_density_g/cm³": 5.84}, "charge": "−1", "hydrogen_is": "H on metal", "atoms_within_4_Å_of_the_defect_or_described_below,_by_their_numbers_in_this_cell,_xyz_in_Å": "H 168: 0.00 0.00 0.00; In 22: 0.43 -1.97 -0.44; In 18: -0.08 1.47 -1.47; O 88: -0.24 -0.78 -2.17; O 101: 1.51 0.74 1.82; O 105: -2.55 0.56 0.33; Ga 30: -1.48 1.52 1.63; Zn 61: 2.63 0.46 0.17; O 80: -0.63 2.62 0.28; In 14: -2.25 -0.50 -1.44; O 117: 2.00 1.30 -1.44; O 89: -1.74 -2.17 -0.18; Ga 40: 0.46 -0.49 2.72; O 129: -1.30 -0.12 2.57; O 73: 0.68 -2.16 1.81; O 110: 2.48 -1.57 -0.09; Zn 57: -2.46 -1.33 1.60; O 119: -2.05 1.43 -2.29; O 74: -0.33 2.41 2.90; Ga 43: 1.46 2.70 2.38", "about_this_form": ["A wider search in r²SCAN has since found a lower form at this site and charge.", "This form came from a search for H on metal, which usually isn't the lowest at this charge: in r²SCAN a hydroxyl beside a metal–metal bond is often lower."], "atoms": [{"line": "O 1s of atom 88", "is": "the most changed O within 4 Å", "neighbours_(and_how_many_O_each_metal_has)": "Ga at 1.87 Å (4 O), In at 2.16 Å (5 O), In at 2.21 Å (5 O), In at 2.36 Å (5 O)", "from_the_defect_Å": 2.32, "in_the_perfect_film": "Ga at 1.95 Å (4 O), In at 2.15 Å (5 O), In at 2.20 Å (5 O), In at 2.31 Å (5 O)", "moved_from_there_Å": 0.37, "initial-state_shift_in_r²SCAN_eV": 0.05, "of_which_the_change_from_the_perfect_film_eV": -0.63, "shift_with_the_hole_eV": {"r²SCAN": -0.06, "LAK": -0.05, "HSE06": -0.04}}, {"line": "In 3d of atom 22", "is": "the nearest metal to an H on metal", "neighbours": "O at 2.12, 2.19, 2.20, 2.21 and 2.26 Å; H at 2.06 Å; nearest metal In at 3.22 Å", "from_the_defect_Å": 2.06, "in_the_perfect_film": "O at 2.10, 2.11, 2.18, 2.20 and 2.20 Å; nearest metal Zn at 3.28 Å", "moved_from_there_Å": 0.23, "initial-state_shift_in_r²SCAN_eV": 0.25, "of_which_the_change_from_the_perfect_film_eV": -0.27, "shift_with_the_hole_eV": {"r²SCAN": 0.13, "LAK": 0.14, "HSE06": 0.11}}], "other_atoms_within_4_Å": {"columns": "the atom (and its neighbours), its distance from the defect in Å, its initial-state shift in r²SCAN, and the change in that from the perfect film, in eV", "rows": ["In 18 (5 O and 1 H, was 5 O) 2.08 -0.05 -0.30", "O 101 (Ga2Zn2) 2.48 -0.18 -0.08", "O 105 (In2GaZn) 2.63 -0.41 -0.12", "Ga 30 (5 O) 2.67 0.08 -0.02", "Zn 61 (5 O) 2.68 -0.19 -0.03", "O 80 (InGa2) 2.71 0.23 -0.20", "In 14 (5 O) 2.72 -0.28 -0.15", "O 117 (In2Zn2) 2.78 -0.01 -0.08", "O 89 (In3Zn) 2.79 0.17 -0.16", "Ga 40 (4 O) 2.80 0.07 -0.01", "O 129 (Ga2Zn) 2.88 -0.30 0.01", "O 73 (InGa2Zn, was InGa2) 2.90 0.45 -0.09", "O 110 (InGaZn2) 2.94 0.10 -0.07", "Zn 57 (5 O) 3.22 -0.06 -0.05", "O 119 (In2Ga) 3.39 -0.27 -0.28", "O 74 (Ga3) 3.78 0.01 -0.07", "Ga 43 (5 O) 3.88 0.22 0.00"]}, "initial-state_shifts_in_r²SCAN_of_the_cell's_96_O": {"mean_change_from_the_perfect_film_of_the_11_within_4_Å_eV": -0.16, "greatest_eV": {"here": 0.93, "at_the_same_sites_in_the_perfect_film": 0.9}, "number_over_+0.8_eV": {"here": 2, "at_the_same_sites_in_the_perfect_film": 1}}, "rough_addition_to_the_shifts_beside_the_defect_if_it_were_alone,_with_no_background_or_free_carriers,_as_a_point_charge_in_the_film's_calculated_static_permittivity_eV": -0.2, "mean_seconds_for_one_hole_on_16_vCPUs,_with_the_last_two_starting_from_r²SCAN's_orbitals": {"the start in PBEsol": 246, "r²SCAN": 398, "LAK": 418, "HSE06": 2608}, "run_times": ["r²SCAN ground state, with core levels and field gradients, in VASP, 2 runs (168 to 169 atoms): 577 to 845 s each on 16 vCPUs (AMD EPYC).", "single points with a core hole in r²SCAN, then LAK, then HSE06, in VASP, 2 runs (169 atoms): 2,636 to 4,707 s each on 16 vCPUs (AMD EPYC, Intel Xeon).", "LAK ground state, with core levels and field gradients, in VASP (169 atoms): 723 s on 16 vCPUs (AMD EPYC).", "HSE06 ground state, with core levels and field gradients, in VASP (169 atoms): 2,710 s on 16 vCPUs (AMD EPYC)."]}